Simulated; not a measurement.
{"formula": "Rb2KAcCl6", "space_group": "P2_1/c", "property": "orbital make-up of the electronic states", "method": {"name": "r²SCAN+rVV10, with Löwdin's projections of the states", "program": "our DFT code", "known_error": "In our tests on 61 crystals, our DFT code and VASP agreed within 0.05 eV on a centre and 1 point on a share nine times in ten, but another choice of orbitals often changes a share by 10 to 60% of itself, and typically moves a centre by 0.1 eV, or by 0.3 for an early metal's d and 0.7 for a metal's p."}, "notes": ["Our DFT code projects the states on free atoms' orbitals, made orthogonal by Löwdin's method, and our own script averages over energy, so counts and shares are approximate.", "A shell's centre is the mean energy of the middle 80% of its filled states, over all its element's atoms, and its marks are the means around their 10% and 90% points. Its count includes its share of the bonds, so a formally empty shell has one too.", "Energies are from the valence-band top, and states are counted down to −12 eV, or −17 for Rb 4p, K 3p, Ac 6d and Cl 3p. A shell may have gaps between its marks, so its centre is a mean and needn't be a level. Weight in a distant band can pull a mark far out, and the centre too.", "The shares of the highest filled and the lowest empty state are means over any states that are degenerate with them. Those within 0.3 eV can differ, since a flatter band nearby can outweigh that state.", "The d shell of Ac is wide enough to take in part of the neighbours' states, so its weight in the filled states can be too high.", "The f shell of Ac is empty in the free atom, so its count is mixed in from other states, and its weight in the filled states depends much on the projection.", "These states are calculated without spin–orbit coupling, which would split Rb 4p.", "The remaining notes are on the crystal's structure and ground state.", "The gap of a halide in r²SCAN+rVV10 is typically 25 to 35% too narrow, by our tests."], "caution": "Some of these results are doubtful; see the notes after them.", "structure": {"cell": {"a": 7.662, "b": 8.247, "c": 13.043, "beta": 122.94}, "sites": [["Rb", "4e", 0.2108, 0.079, 0.743], ["K", "2a", 0, 0, 0], ["Ac", "2d", 0.5, 0, 0.5], ["Cl", "4e", 0.1395, 0.1839, 0.4435], ["Cl", "4e", 0.2489, 0.7106, 0.4273], ["Cl", "4e", 0.389, 0.0565, 0.2545]], "relaxed_in": "r²SCAN+rVV10", "starting_structure": "a calculated one from the Alexandria database"}, "values": {"filled_shells": {"Rb 4p": {"electrons_per_atom": 6.0, "centre_eV": -8.11, "lower_mark_eV": -8.2, "upper_mark_eV": -8.1}, "K 3p": {"electrons_per_atom": 6.0, "centre_eV": -10.61, "lower_mark_eV": -10.8, "upper_mark_eV": -10.6}, "Ac 6d": {"electrons_per_atom": 1.6, "centre_eV": null, "lower_mark_eV": null, "upper_mark_eV": -0.7}, "Ac 5f": {"electrons_per_atom": 0.5, "centre_eV": -0.54, "lower_mark_eV": -6.4, "upper_mark_eV": -0.2}, "Cl 3p": {"electrons_per_atom": 5.6, "centre_eV": -0.56, "lower_mark_eV": -1.3, "upper_mark_eV": -0.1}}, "shares_within_0.3_eV_of_the_valence_band_top_percent": {"Cl 3p": 97, "Ac 5f": 1, "the rest": 1}, "shares_within_0.3_eV_of_the_conduction_band_bottom_percent": {"Cl 3p": 2, "Ac 6d": 1, "the rest": 98}, "shares_of_the_highest_filled_state_percent": {"Cl 3p": 99, "the rest": 1}, "shares_of_the_lowest_empty_state_percent": {"the rest": 100}}, "ground_state": {"method": "r²SCAN+rVV10", "program": "our DFT code", "energy_above_hull_meV_per_atom": 60, "magnetic_order": "none"}, "notes_on_the_results": {"notes": ["Part of Ac 6d lies far down, among the s bands, which pull its lower mark down to −12.9 eV, and can pull its centre too, which comes out at −3.33 eV, so neither is given as a value.", "The highest energy at which Rb 4p holds most of the states is −8.01 eV, and the next band begins 6.50 eV above that. The highest energy at which K 3p holds most of the states is −10.56 eV, and the next band begins 2.35 eV above that.", "The rest of the states lies in shells that aren't named, such as most elements' outer s, or in no orbital, as between the atoms. At the conduction-band bottom it is so large that the named shells are a poor description. Most metals' empty p shells aren't projected on, so their neighbours' counts and shares take in part of that weight."]}, "run_times": {"this_property": ["Our DFT code, r²SCAN+rVV10 single point with density of states (20 atoms, 36 k-points, 280-point k-mesh for the density of states): 90 s on 16 vCPUs (Intel Xeon)."]}}